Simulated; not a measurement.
{"formula": "C9H6Cl4N4O2", "space_group": "P-1", "property": "orbital make-up of the electronic states", "method": {"name": "r²SCAN+rVV10, with Löwdin's projections of the states", "program": "our DFT code", "known_error": "In our tests on 61 crystals, our DFT code and VASP agreed within 0.05 eV on a centre and 1 point on a share nine times in ten, but another choice of orbitals often changes a share by 10 to 60% of itself, and typically moves a centre by 0.1 eV, or by 0.3 for an early metal's d and 0.7 for a metal's p."}, "notes": ["Our DFT code projects the states on free atoms' orbitals, made orthogonal by Löwdin's method, and our own script averages over energy, so counts and shares are approximate.", "A shell's centre is the mean energy of the middle 80% of its filled states, over all its element's atoms, and its marks are the means around their 10% and 90% points. Its count includes its share of the bonds, so a formally empty shell has one too.", "Energies are from the valence-band top, and states are counted down to −12 eV. A shell may have gaps between its marks, so its centre is a mean and needn't be a level. Weight in a distant band can pull a mark far out, and the centre too.", "The shares of the highest filled and the lowest empty state are means over any states that are degenerate with them. Those within 0.3 eV can differ, since a flatter band nearby can outweigh that state.", "The rest of the states lies in shells that aren't named, such as most elements' outer s, or in no orbital, as between the atoms."], "caution": "Some of these results are doubtful; see the notes after them.", "values": {"filled_shells": {"C 2p": {"electrons_per_atom": 2.2, "centre_eV": -6.36, "lower_mark_eV": -10.2, "upper_mark_eV": -1.9}, "H 1s": {"electrons_per_atom": 0.5, "centre_eV": -7.93, "lower_mark_eV": -10.3, "upper_mark_eV": -5.6}, "O 2p": {"electrons_per_atom": 4.6, "centre_eV": -4.84, "lower_mark_eV": -8.0, "upper_mark_eV": -2.3}, "N 2p": {"electrons_per_atom": 3.8, "centre_eV": -5.69, "lower_mark_eV": -10.3, "upper_mark_eV": -1.5}, "Cl 3p": {"electrons_per_atom": 5.0, "centre_eV": -4.41, "lower_mark_eV": -7.8, "upper_mark_eV": -2.3}}, "shares_within_0.3_eV_of_the_valence_band_top_percent": {"C 2p": 51, "N 2p": 29, "Cl 3p": 17, "O 2p": 1, "the rest": 2}, "shares_within_0.3_eV_of_the_conduction_band_bottom_percent": {"C 2p": 60, "O 2p": 27, "Cl 3p": 8, "N 2p": 1, "the rest": 3}, "shares_of_the_highest_filled_state_percent": {"C 2p": 49, "N 2p": 30, "Cl 3p": 18, "O 2p": 1, "the rest": 2}, "shares_of_the_lowest_empty_state_percent": {"C 2p": 61, "O 2p": 28, "Cl 3p": 7, "N 2p": 1, "the rest": 3}}, "structure": {"cell": {"a": 7.032, "b": 7.791, "c": 11.474, "alpha": 101.56, "beta": 102.42, "gamma": 95.63}, "sites": [["C", "2i", 0.0018, 0.091, 0.3527], ["C", "2i", 0.079, 0.5267, 0.7313], ["C", "2i", 0.0976, 0.5608, 0.273], ["C", "2i", 0.1419, 0.6642, 0.8485], ["C", "2i", 0.148, 0.0064, 0.1811], ["C", "2i", 0.1566, 0.0385, 0.7063], ["C", "2i", 0.1599, 0.1439, 0.8222], ["C", "2i", 0.156, 0.4854, 0.1574], ["C", "2i", 0.1545, 0.1155, 0.2965], ["H", "2i", 0.0077, 0.2653, 0.0074], ["H", "2i", 0.0067, 0.1731, 0.4417], ["H", "2i", 0.2901, 0.9413, 0.0429], ["H", "2i", 0.3157, 0.3414, 0.9688], ["H", "2i", 0.4181, 0.1097, 0.1652], ["H", "2i", 0.4298, 0.2935, 0.8492], ["O", "2i", 0.291, 0.772, 0.8843], ["O", "2i", 0.305, 0.5298, 0.1266], ["N", "2i", 0.0049, 0.3538, 0.09], ["N", "2i", 0.0074, 0.1203, 0.8739], ["N", "2i", 0.2915, 0.028, 0.1219], ["N", "2i", 0.3106, 0.273, 0.8831], ["Cl", "2i", 0.2143, 0.4966, 0.6268], ["Cl", "2i", 0.2376, 0.725, 0.3857], ["Cl", "2i", 0.3522, 0.0727, 0.6405], ["Cl", "2i", 0.3547, 0.2778, 0.3659]], "relaxed_in": "r²SCAN+rVV10", "starting_structure": "a measured one from the Crystallography Open Database"}, "ground_state": {"method": "r²SCAN+rVV10", "program": "our DFT code", "energy_above_hull_meV_per_atom": 193, "magnetic_order": "none"}, "notes_on_the_results": {"notes": ["What a shell has below the lowest energy that is counted, as in the 2s bands of N, O and F, is left out, so its count can be short. That limit may run through a band here, so the marks and centres of C 2p, H 1s and N 2p may depend on it.", "The remaining notes are on the crystal's structure and ground state.", "In our tests on crystals of molecules, so narrow a gap in r²SCAN+rVV10 was typically 25 to 40% narrower than HSE06's, which may itself be too narrow."]}, "run_times": {"this_property": ["Our DFT code, r²SCAN+rVV10 single point with density of states (50 atoms, 48 k-points, 320-point k-mesh for the density of states): 1.7 min on 16 vCPUs (AMD EPYC)."]}}